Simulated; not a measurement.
{"formula": "Mg4PdPt5", "space_group": "Pmmm", "property": "orbital make-up of the electronic states", "method": {"name": "r²SCAN, with Löwdin's projections of the states", "program": "our DFT code", "known_error": "In our tests on 61 crystals, our DFT code and VASP agreed within 0.05 eV on a centre and 1 point on a share nine times in ten, but another choice of orbitals often changes a share by 10 to 60% of itself, and typically moves a centre by 0.1 eV, or by 0.3 for an early metal's d and 0.7 for a metal's p."}, "notes": ["Our DFT code projects the states on free atoms' orbitals, made orthogonal by Löwdin's method, and our own script averages over energy, so counts and shares are approximate.", "A shell's centre is the mean energy of the middle 80% of its filled states, over all its element's atoms, and its marks are the means around their 10% and 90% points. Its count includes its share of the bonds, so a formally empty shell has one too.", "Energies are from the Fermi level, and states are counted down to −12 eV. A shell may have gaps between its marks, so its centre is a mean and needn't be a level. Weight in a distant band can pull a mark far out, and the centre too.", "Densities of states are of both spins, and are converged to about 5%, except beside narrow peaks and in dips. Those at the Fermi level are averaged over about 0.1 eV, so beside a steep edge they take in its tail.", "The rest of the states lies in shells that aren't named, such as most elements' outer s, or in no orbital, as between the atoms. Most metals' empty p shells aren't projected on, so their neighbours' counts and shares take in part of that weight.", "These states are calculated without spin–orbit coupling, which would split Pt 5d."], "values": {"filled_shells": {"Pd 4d": {"electrons_per_atom": 9.4, "centre_eV": -2.57, "lower_mark_eV": -4.9, "upper_mark_eV": -0.5}, "Pt 5d": {"electrons_per_atom": 9.3, "centre_eV": -3.06, "lower_mark_eV": -4.9, "upper_mark_eV": -1.2}}, "states_at_the_fermi_level_per_eV_per_atom": 0.39, "mean_states_per_eV_per_atom_in_ranges_from_the_fermi_level": {"−1.5 to 0 eV": 0.74, "−0.3 to 0 eV": 0.53, "0 to 0.3 eV": 0.34, "0 to 1.5 eV": 0.26}, "shares_at_the_fermi_level_percent": {"Pt 5d": 42, "Pd 4d": 20, "the rest": 38}, "states_at_the_fermi_level_per_eV_per_atom_of_its_element": {"Pd 4d": 0.77, "Pt 5d": 0.33}}, "structure": {"cell": {"a": 2.897, "b": 3.685, "c": 14.471}, "sites": [["Mg", "2q", 0, 0, 0.1935], ["Mg", "2q", 0, 0, 0.3985], ["Pd", "1a", 0, 0, 0], ["Pt", "1h", 0.5, 0.5, 0.5], ["Pt", "2t", 0.5, 0.5, 0.1018], ["Pt", "2t", 0.5, 0.5, 0.3002]], "relaxed_in": "r²SCAN", "starting_structure": "a calculated one from the Alexandria database"}, "ground_state": {"method": "r²SCAN", "program": "our DFT code", "energy_above_hull_meV_per_atom": 46, "magnetic_order": "none"}, "notes_on_the_results": {"notes": ["Within 1.5 eV of the Fermi level the density of states, per eV and atom and averaged over about 0.1 eV, is highest (1.05) at the lower end of that range. Within 1.5 eV of the Fermi level it is lowest (0.22) at +1.00 eV."]}, "run_times": {"this_property": ["Our DFT code, r²SCAN single point with density of states (10 atoms, 360 k-points, 2,070-point k-mesh for the density of states): 25 s on 16 vCPUs (AMD EPYC)."]}}